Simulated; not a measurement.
{"formula": "Ba7Fe5Ge2O20", "space_group": "R-3m", "property": "magnetic ground state among collinear orders", "method": {"name": "r²SCAN+U (U = 2.5 eV on Fe)", "program": "dft", "known_error": "On oxides and halides with a U in our tests, it told rightly whether a magnet has a net moment or is an antiferromagnet in 158 of 184, missed measured ordered moments by 0.3 μB on average, and gave an order to 10 of 11 that really have none. Its competing phases and elements may have used any of our builds. Put on one zero, their energies agreed within 0.13 meV per atom in nine of ten, but about one magnetic run in fifty ended in another state."}, "notes": ["The moments are spins alone, and a site's is that within a sphere whose radius is about 0.4 of its atom's shortest bond.", "A label such as Fe1 counts that element's sites, in the structure's order.", "The polarisation is averaged over about 0.1 eV."], "caution": "Some of these results are doubtful; see the notes after them.", "values": {"magnetic_order": "ferrimagnetic", "kind_of_order_is_decided_in_this_method": false, "net_moment_μB_per_formula_unit": 6.0, "magnetisation_T": 0.15, "site_moments_μB": {"Fe1": -2.6, "Fe2": [3.89, -3.89], "Fe3": [3.79, 3.61], "O2": 0.05, "O3": [0.13, 0.0], "O4": [0.06, -0.06]}, "spin_polarisation_at_fermi_level_percent": 100, "whole_band_gap_of_the_insulating_spin_eV": 1.77, "list_of_orders": [{"order": "spins opposed in all of the Fe1–Fe3 pairs at 2.60 Å, 1/3 of the Fe2–Fe3 pairs at 3.89 Å and all of the Fe2–Fe2 pairs at 7.44 Å", "energy_meV_per_magnetic_atom": -66}, {"order": "spins opposed in all of the Fe1–Fe3 pairs at 2.60 Å, 1/3 of the Fe2–Fe3 pairs at 3.89 Å and none of the Fe2–Fe2 pairs at 7.44 Å", "energy_meV_per_magnetic_atom": -66}, {"order": "spins opposed in all of the Fe1–Fe3 pairs at 2.60 Å, all of the Fe2–Fe3 pairs at 3.89 Å and none of the Fe2–Fe2 pairs at 7.44 Å", "energy_meV_per_magnetic_atom": -63}, {"order": "the ground state's order (spins opposed in all of the Fe1–Fe3 pairs at 2.60 Å, half of the Fe2–Fe3 pairs at 3.89 Å and all of the Fe2–Fe2 pairs at 7.44 Å)", "energy_meV_per_magnetic_atom": -52}, {"order": "parallel spins", "energy_meV_per_magnetic_atom": 0}]}, "structure": {"cell": {"a": 5.711, "c": 50.343}, "sites": [["Ba", "3a", 0, 0, 0], ["Ba", "6c", 0, 0, 0.1448], ["Ba", "6c", 0, 0, 0.2318], ["Ba", "6c", 0, 0, 0.3837], ["Fe", "3b", 0, 0, 0.5], ["Fe", "6c", 0, 0, 0.0742], ["Fe", "6c", 0, 0, 0.4481], ["Ge", "6c", 0, 0, 0.2994], ["O", "6c", 0, 0, 0.3334], ["O", "18h", 0.1485, 0.8515, 0.4773], ["O", "18h", 0.1651, 0.8349, 0.0955], ["O", "18h", 0.1668, 0.8332, 0.9528]], "relaxed_in": "r²SCAN+U (U = 2.5 eV on Fe)", "starting_structure": "a calculated one from the Open Quantum Materials Database"}, "ground_state": {"method": "r²SCAN+U", "program": "dft", "energy_above_hull_meV_per_atom": 12}, "notes_on_the_results": {"notes": ["By their coarse meshes of k-points, the list's energies can be several meV off.", "The magnetic order is undecided, since the runs disagree on how the lowest states rank. One of them has a net moment of 4.0 μB per formula unit, and the values are for another. Spins are opposed in all of the Fe1–Fe3 pairs at 2.61 Å. The pairs that O bridges at over 140° are Fe–O–Fe at 3.88 Å (177°), half opposed.", "This is the lowest state found from 28 collinear starts. The list's distances and energies, per Fe, are from rougher runs with fewer k-points, on the structure relaxed from parallel spins. With the two compared states relaxed and with the full k-points, this state lies 97 meV per Fe below parallel spins. The order that is lowest in the list ends 15.4 meV per Fe above this one. The list leaves out further states, from −62 up.", "In its magnetic order, a distortion shifts atoms by up to 0.06 Å, which is averaged out in the structure that is given. Before that averaging, half of Fe3 has 6 O (3 at 1.91 and 3 at 2.15 Å) and half has 6 O (3 at 1.94 and 3 at 2.01 Å); Fe1 has 6 O (3 at 1.83 and 3 at 1.90 Å); half of Fe2 has 6 O (3 at 1.94 and 3 at 2.17 Å) and half has 6 O (3 at 1.97 and 3 at 2.11 Å).", "The electrons with a U may settle in several states, and this is the lowest that a search found in this cell.", "The ground state's Fermi level lies about 0.2 eV below a gap of about 0.8 eV, with 1 hole between them for every 34 atoms. It is a half-metal, with its gap in the minority spin.", "The crystal comes out as a metal with its U, which suits insulators: a U favours moments, and an order of charges or orbitals that would open a gap can be missed."]}}